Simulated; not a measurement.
{"material": "monolayer PtSe₂ on Sn(101)", "family": "contacts to monolayer semiconductors", "design": {"channel": "PtSe2", "contact": "Sn", "face": "(101)"}, "system": "monolayer PtSe₂ on Sn(101)", "channel": "PtSe₂", "contact": "Sn", "contact_structure": "white tin", "contact_face": "(101)", "method": "One unstrained sheet on a slab of the contact, relaxed in r²SCAN+rVV10 by our DFT code, with 0.1 eV of Gaussian smearing, from a structure that the learned potential PET-MAD had chosen and relaxed. The free sheet's HSE06 band edges, with spin–orbit shifts from r²SCAN in VASP, are placed by the electrostatic potential at the sheet's innermost atoms. The values are the cells' weighted mean.", "check_against_measurements": {"summary": "Against published spectra of 18 monolayers on clean conductors (such as those of Bruix et al.), hole barriers were 0.20 eV off (root mean square, and 0.64 at worst), and the change from one channel to another 0.13 eV off, while three monolayer transistors' electron barriers (Xing et al. and Liu et al.) were 0.16 to 0.63 eV under the calculated ones. The change from one contact to another is much less sure: in those spectra it was 0.23 eV off, no better than predicting no change (0.20), and in devices, mostly of thicker flakes that were calculated as one sheet, it was 0.34 eV off against 0.42, a gain that rests on one laboratory's series, with only 5 of 14 large calculated changes measured at half their size or more. One more measured contact gave no result, as its relaxation didn't settle. A later comparison, with one spectrum each of MoSSe, WSSe, PtTe₂, phosphorene, arsenene and PbI₂ (such as that of Sakano et al.), was worse: their hole barriers were 0.38 eV off (0.73 for phosphorene), and a change of channel 0.41 eV, against 0.73 for predicting none. Beyond those, only the dichalcogenides of Mo and W, PtSe₂, InSe and GaSe were compared. The other properties, the metallic compounds and most of the other contacts weren't.", "properties": {"electron barrier": {"bar": "missed, with an error of 0.23 eV in a change of contact in spectra, against 0.20 for predicting no change, though it met the bar in devices and, over all the spectra, for a change of channel", "least_change_taken_as_resolved": "0.45 eV"}, "hole barrier": {"bar": "missed, with an error of 0.23 eV in a change of contact in spectra, against 0.20 for predicting no change, though it met the bar in devices and, over all the spectra, for a change of channel", "least_change_taken_as_resolved": "0.45 eV"}}, "failed": {"a barrier's change between two contacts, against spectra": "an error in a change of 0.23 eV, against a bar of 0.40 and 0.20 for predicting no change, though it beat that against devices"}}, "limits": "This is an ideal, clean and static contact to an undoped sheet, unlike a metal that is evaporated straight onto one. The free sheet's edges are moved rigidly, which leaves out the contact's screening of the gap and the mixing of their states. Barriers read from transistors can be far lower. Only pure Fe, Co and Ni have spin, and no charge density wave is looked for, though a contact's free top layer can relax into one. The sheet can shift one thin slab's work function by up to about 0.3 eV.", "caution": "Some of these results are doubtful; see the notes after them.", "definitions": "The electron barrier is the sheet's conduction edge less the Fermi level, and the hole barrier the Fermi level less its valence edge. The spacing is between the two facing planes of atoms. The work of separation parts the two without letting either relax.", "free_sheet": {"structure": "1T", "lattice_A": [3.684, 3.684], "ionisation_energy_eV": 5.874, "electron_affinity_eV": 4.133}, "values": {"electron_barrier_eV": 0.756, "hole_barrier_eV": 0.986, "work_function_of_slab_underside_eV": 4.3, "vacuum_level_change_on_adding_sheet_eV": 0.524, "rigid_work_of_separation_J_per_m2": 0.505, "spacing_between_outer_planes_A": 2.74}, "cells": [{"contact_thickness": "8 planes", "contact_strains": [-0.002, -0.0171], "area_A2": 152.83, "weight": 0.5, "values": {"electron_barrier_eV": 0.779, "hole_barrier_eV": 0.962, "work_function_of_slab_underside_eV": 4.385, "vacuum_level_change_on_adding_sheet_eV": 0.469, "rigid_work_of_separation_J_per_m2": 0.501, "spacing_between_outer_planes_A": 2.767}, "largest_force_eV_per_A": 0.011, "structure_from_learned_potential": {"cell_A": [[-3.684, 12.763, 0.0], [-9.211, -9.572, 0.0], [0.0, 0.0, 28.508]], "symbols": ["Pt", "Se", "Se", "Pt", "Se", "Se", "Pt", "Se", "Se", "Pt", "Se", "Se", "Pt", "Se", "Se", "Pt", "Se", "Se", "Pt", "Se", "Se", "Pt", "Se", "Se", "Pt", "Se", "Se", "Pt", "Se", "Se", "Pt", "Se", "Se", "Pt", "Se", "Se", "Pt", "Se", "Se", "Sn", "Sn", "Sn", "Sn", "Sn", "Sn", "Sn", "Sn", "Sn", "Sn", "Sn", "Sn", "Sn", "Sn", "Sn", "Sn", "Sn", "Sn", "Sn", "Sn", "Sn", "Sn", "Sn", "Sn", "Sn", "Sn", "Sn", "Sn", "Sn", "Sn", "Sn", "Sn", "Sn", "Sn", "Sn", "Sn", "Sn", "Sn", "Sn", "Sn", "Sn", "Sn", "Sn", "Sn", "Sn", "Sn", "Sn", "Sn", "Sn", "Sn", "Sn", "Sn", "Sn", "Sn", "Sn", "Sn", "Sn", "Sn", "Sn", "Sn", "Sn", "Sn", "Sn", "Sn"], "positions_A": [[-7.676, -6.034, 20.149], [-7.666, -3.9, 21.489], [-5.828, -4.943, 18.83], [-9.517, -2.818, 20.14], [-9.53, -0.703, 21.489], [-7.682, -1.743, 18.828], [-11.355, 0.372, 20.138], [-11.356, 2.495, 21.492], [-9.51, 1.435, 18.808], [-5.828, -2.82, 20.155], [-5.844, -0.702, 21.508], [-4.002, -1.747, 18.828], [-7.684, 0.369, 20.164], [-7.677, 2.504, 21.484], [-5.848, 1.41, 18.812], [-9.524, 3.555, 20.146], [-9.521, 5.683, 21.485], [-7.698, 4.613, 18.793], [-4.001, 0.362, 20.166], [-4.009, 2.494, 21.479], [-2.163, 1.401, 18.806], [-5.847, 3.544, 20.12], [-5.834, 5.683, 21.454], [-3.995, 4.601, 18.805], [-7.672, 6.752, 20.135], [-7.651, 8.873, 21.486], [-5.829, 7.83, 18.788], [-0.31, 0.361, 20.16], [-0.328, 2.485, 21.492], [1.519, 1.415, 18.799], [-2.158, 3.532, 20.128], [-2.156, 5.674, 21.459], [-0.293, 4.606, 18.838], [-3.99, 6.758, 20.118], [-3.984, 8.873, 21.47], [-2.145, 7.829, 18.795], [-5.823, 9.944, 20.135], [-5.834, 12.06, 21.5], [-3.982, 11.015, 18.806], [-9.096, -5.259, 16.001], [-8.8, -0.879, 16.031], [-8.568, 3.543, 15.98], [-4.693, -4.844, 16.07], [-4.429, -0.537, 16.014], [-4.234, 3.928, 15.958], [-3.966, 8.347, 16.099], [-0.048, -0.088, 16.021], [-5.963, 6.266, 15.345], [-5.729, 10.618, 15.302], [-1.847, 2.232, 15.426], [-10.812, -2.926, 15.338], [-10.583, 1.438, 15.359], [-10.355, 5.855, 15.38], [-6.431, -2.553, 15.315], [-6.213, 1.813, 15.452], [-7.938, -4.1, 13.258], [-7.708, 0.287, 13.258], [-7.478, 4.675, 13.258], [-3.563, -3.701, 13.258], [-3.333, 0.686, 13.258], [-3.102, 5.074, 13.258], [-2.872, 9.461, 13.258], [-8.168, -8.487, 13.258], [-4.914, 7.339, 12.616], [-0.999, -1.037, 12.616], [-9.98, -6.222, 12.616], [-9.749, -1.834, 12.616], [-9.519, 2.553, 12.616], [-5.604, -5.823, 12.616], [-5.374, -1.436, 12.616], [-5.144, 2.952, 12.616], [-6.896, -3.015, 10.387], [-6.665, 1.372, 10.387], [-6.435, 5.76, 10.387], [-2.52, -2.616, 10.387], [-2.29, 1.771, 10.387], [-2.06, 6.159, 10.387], [-11.041, 0.974, 10.387], [-7.126, -7.402, 10.387], [-3.871, 8.424, 9.697], [-9.167, -9.524, 9.697], [-8.937, -5.137, 9.697], [-8.707, -0.749, 9.697], [-8.476, 3.638, 9.697], [-4.562, -4.738, 9.697], [-4.332, -0.351, 9.697], [-4.101, 4.037, 9.697], [-5.853, -1.93, 7.626], [-5.623, 2.458, 7.626], [-5.392, 6.845, 7.626], [-1.478, -1.531, 7.626], [-1.248, 2.856, 7.626], [-10.228, -2.329, 7.626], [-9.998, 2.059, 7.626], [-6.083, -6.317, 7.626], [-2.828, 9.509, 7.0], [-8.125, -8.439, 7.0], [-7.894, -4.052, 7.0], [-7.664, 0.336, 7.0], [-7.434, 4.723, 7.0], [-3.519, -3.653, 7.0], [-3.289, 0.734, 7.0], [-3.059, 5.122, 7.0]]}, "structure_after_dft": {"cell_A": [[-3.684, 12.763, 0.0], [-9.211, -9.572, 0.0], [0.0, 0.0, 28.508]], "symbols": ["Pt", "Se", "Se", "Pt", "Se", "Se", "Pt", "Se", "Se", "Pt", "Se", "Se", "Pt", "Se", "Se", "Pt", "Se", "Se", "Pt", "Se", "Se", "Pt", "Se", "Se", "Pt", "Se", "Se", "Pt", "Se", "Se", "Pt", "Se", "Se", "Pt", "Se", "Se", "Pt", "Se", "Se", "Sn", "Sn", "Sn", "Sn", "Sn", "Sn", "Sn", "Sn", "Sn", "Sn", "Sn", "Sn", "Sn", "Sn", "Sn", "Sn", "Sn", "Sn", "Sn", "Sn", "Sn", "Sn", "Sn", "Sn", "Sn", "Sn", "Sn", "Sn", "Sn", "Sn", "Sn", "Sn", "Sn", "Sn", "Sn", "Sn", "Sn", "Sn", "Sn", "Sn", "Sn", "Sn", "Sn", "Sn", "Sn", "Sn", "Sn", "Sn", "Sn", "Sn", "Sn", "Sn", "Sn", "Sn", "Sn", "Sn", "Sn", "Sn", "Sn", "Sn", "Sn", "Sn", "Sn", "Sn"], "positions_A": [[-7.682, -6.026, 20.153], [-7.648, -3.9, 21.492], [-5.832, -4.928, 18.812], [-9.518, -2.813, 20.156], [-9.542, -0.694, 21.481], [-7.698, -1.742, 18.826], [-11.359, 0.382, 20.124], [-11.351, 2.505, 21.458], [-9.508, 1.431, 18.795], [-5.828, -2.815, 20.148], [-5.847, -0.701, 21.492], [-4.007, -1.736, 18.802], [-7.691, 0.373, 20.159], [-7.681, 2.518, 21.454], [-5.851, 1.409, 18.813], [-9.527, 3.563, 20.115], [-9.523, 5.688, 21.458], [-7.696, 4.621, 18.759], [-4.005, 0.367, 20.158], [-4.02, 2.507, 21.468], [-2.168, 1.409, 18.808], [-5.85, 3.553, 20.103], [-5.84, 5.694, 21.423], [-3.99, 4.61, 18.786], [-7.675, 6.764, 20.112], [-7.642, 8.88, 21.459], [-5.828, 7.847, 18.761], [-0.313, 0.37, 20.143], [-0.342, 2.492, 21.489], [1.512, 1.429, 18.788], [-2.166, 3.538, 20.13], [-2.162, 5.679, 21.455], [-0.295, 4.619, 18.843], [-3.993, 6.769, 20.106], [-3.993, 8.886, 21.444], [-2.151, 7.838, 18.788], [-5.824, 9.954, 20.108], [-5.832, 12.06, 21.471], [-3.974, 11.026, 18.776], [-9.04, -5.196, 15.988], [-8.71, -0.826, 16.058], [-8.589, 3.566, 15.936], [-4.562, -4.735, 16.146], [-4.356, -0.484, 16.009], [-4.246, 3.928, 15.919], [-3.886, 8.398, 16.189], [-0.026, -0.058, 15.989], [-5.874, 6.339, 15.328], [-5.683, 10.624, 15.317], [-1.793, 2.303, 15.401], [-10.742, -2.851, 15.328], [-10.564, 1.444, 15.368], [-10.254, 5.977, 15.364], [-6.356, -2.508, 15.318], [-6.219, 1.824, 15.451], [-7.938, -4.1, 13.251], [-7.708, 0.287, 13.251], [-7.478, 4.675, 13.251], [-3.563, -3.701, 13.251], [-3.333, 0.686, 13.251], [-3.102, 5.074, 13.251], [-2.872, 9.461, 13.251], [-8.168, -8.487, 13.251], [-4.914, 7.339, 12.624], [-0.999, -1.037, 12.624], [-9.98, -6.222, 12.624], [-9.749, -1.834, 12.624], [-9.519, 2.553, 12.624], [-5.604, -5.823, 12.624], [-5.374, -1.436, 12.624], [-5.144, 2.952, 12.624], [-6.896, -3.015, 10.433], [-6.665, 1.372, 10.433], [-6.435, 5.76, 10.433], [-2.52, -2.616, 10.433], [-2.29, 1.771, 10.433], [-2.06, 6.159, 10.433], [-11.041, 0.974, 10.433], [-7.126, -7.402, 10.433], [-3.871, 8.424, 9.692], [-9.167, -9.524, 9.692], [-8.937, -5.137, 9.692], [-8.707, -0.749, 9.692], [-8.476, 3.638, 9.692], [-4.562, -4.738, 9.692], [-4.332, -0.351, 9.692], [-4.101, 4.037, 9.692], [-5.853, -1.93, 7.647], [-5.623, 2.458, 7.647], [-5.392, 6.845, 7.647], [-1.478, -1.531, 7.647], [-1.248, 2.856, 7.647], [-10.228, -2.329, 7.647], [-9.998, 2.059, 7.647], [-6.083, -6.317, 7.647], [-2.828, 9.509, 7.001], [-8.125, -8.439, 7.001], [-7.894, -4.052, 7.001], [-7.664, 0.336, 7.001], [-7.434, 4.723, 7.001], [-3.519, -3.653, 7.001], [-3.289, 0.734, 7.001], [-3.059, 5.122, 7.001]]}}, {"contact_thickness": "10 planes", "contact_strains": [-0.002, -0.0171], "area_A2": 152.83, "weight": 0.5, "values": {"electron_barrier_eV": 0.732, "hole_barrier_eV": 1.009, "work_function_of_slab_underside_eV": 4.215, "vacuum_level_change_on_adding_sheet_eV": 0.578, "rigid_work_of_separation_J_per_m2": 0.508, "spacing_between_outer_planes_A": 2.713}, "largest_force_eV_per_A": 0.039, "structure_from_learned_potential": {"cell_A": [[-3.684, 12.763, 0.0], [-9.211, -9.572, 0.0], [0.0, 0.0, 31.294]], "symbols": ["Pt", "Se", "Se", "Pt", "Se", "Se", "Pt", "Se", "Se", "Pt", "Se", "Se", "Pt", "Se", "Se", "Pt", "Se", "Se", "Pt", "Se", "Se", "Pt", "Se", "Se", "Pt", "Se", "Se", "Pt", "Se", "Se", "Pt", "Se", "Se", "Pt", "Se", "Se", "Pt", "Se", "Se", "Sn", "Sn", "Sn", "Sn", "Sn", "Sn", "Sn", "Sn", "Sn", "Sn", "Sn", "Sn", "Sn", "Sn", "Sn", "Sn", "Sn", "Sn", "Sn", "Sn", "Sn", "Sn", "Sn", "Sn", "Sn", "Sn", "Sn", "Sn", "Sn", "Sn", "Sn", "Sn", "Sn", "Sn", "Sn", "Sn", "Sn", "Sn", "Sn", "Sn", "Sn", "Sn", "Sn", "Sn", "Sn", "Sn", "Sn", "Sn", "Sn", "Sn", "Sn", "Sn", "Sn", "Sn", "Sn", "Sn", "Sn", "Sn", "Sn", "Sn", "Sn", "Sn", "Sn", "Sn", "Sn", "Sn", "Sn", "Sn", "Sn", "Sn", "Sn", "Sn", "Sn", "Sn", "Sn", "Sn", "Sn", "Sn", "Sn", "Sn"], "positions_A": [[-13.145, -2.396, 22.912], [-13.141, -0.277, 24.262], [-11.308, -1.32, 21.572], [-14.986, 0.783, 22.927], [-15.0, 2.911, 24.28], [-13.148, 1.867, 21.604], [-16.851, 3.977, 22.938], [-16.841, 6.11, 24.25], [-15.003, 5.017, 21.587], [-11.303, 0.795, 22.917], [-11.308, 2.915, 24.281], [-9.456, 1.873, 21.59], [-13.152, 3.975, 22.94], [-13.174, 6.096, 24.271], [-11.311, 5.026, 21.589], [-14.997, 7.152, 22.898], [-14.99, 9.283, 24.236], [-13.124, 8.207, 21.6], [-9.467, 3.98, 22.946], [-9.472, 6.098, 24.294], [-7.642, 5.038, 21.589], [-11.308, 7.145, 22.94], [-11.305, 9.283, 24.273], [-9.451, 8.222, 21.635], [-13.15, 10.365, 22.916], [-13.164, 12.488, 24.262], [-11.317, 11.443, 21.608], [-5.787, 3.973, 22.906], [-5.767, 6.097, 24.256], [-3.94, 5.026, 21.571], [-7.616, 7.165, 22.951], [-7.6, 9.295, 24.291], [-5.782, 8.237, 21.587], [-9.464, 10.358, 22.945], [-9.482, 12.488, 24.282], [-7.64, 11.431, 21.627], [-11.316, 13.561, 22.934], [-11.297, 15.688, 24.273], [-9.48, 14.604, 21.583], [-9.17, -5.291, 18.765], [-8.754, -0.868, 18.851], [-8.55, 3.573, 18.849], [-4.731, -4.824, 18.882], [-4.374, -0.507, 18.84], [-4.252, 3.981, 18.743], [-3.958, 8.356, 18.911], [0.014, -0.128, 18.857], [-5.987, 6.312, 18.143], [-5.694, 10.636, 18.08], [-1.929, 2.125, 18.456], [-10.795, -2.894, 18.117], [-10.523, 1.442, 18.125], [-10.38, 5.862, 18.214], [-6.392, -2.51, 18.077], [-6.22, 1.812, 18.268], [-7.938, -4.1, 16.078], [-7.708, 0.287, 16.078], [-7.478, 4.675, 16.078], [-3.563, -3.701, 16.078], [-3.333, 0.686, 16.078], [-3.102, 5.074, 16.078], [-2.872, 9.461, 16.078], [-8.168, -8.487, 16.078], [-4.914, 7.339, 15.398], [-0.999, -1.037, 15.398], [-9.98, -6.222, 15.398], [-9.749, -1.834, 15.398], [-9.519, 2.553, 15.398], [-5.604, -5.823, 15.398], [-5.374, -1.436, 15.398], [-5.144, 2.952, 15.398], [-6.896, -3.015, 13.278], [-6.665, 1.372, 13.278], [-6.435, 5.76, 13.278], [-2.52, -2.616, 13.278], [-2.29, 1.771, 13.278], [-2.06, 6.159, 13.278], [-11.041, 0.974, 13.278], [-7.126, -7.402, 13.278], [-3.871, 8.424, 12.547], [-9.167, -9.524, 12.547], [-8.937, -5.137, 12.547], [-8.707, -0.749, 12.547], [-8.476, 3.638, 12.547], [-4.562, -4.738, 12.547], [-4.332, -0.351, 12.547], [-4.101, 4.037, 12.547], [-5.853, -1.93, 10.386], [-5.623, 2.458, 10.386], [-5.392, 6.845, 10.386], [-1.478, -1.531, 10.386], [-1.248, 2.856, 10.386], [-10.228, -2.329, 10.386], [-9.998, 2.059, 10.386], [-6.083, -6.317, 10.386], [-2.828, 9.509, 9.7], [-8.125, -8.439, 9.7], [-7.894, -4.052, 9.7], [-7.664, 0.336, 9.7], [-7.434, 4.723, 9.7], [-3.519, -3.653, 9.7], [-3.289, 0.734, 9.7], [-3.059, 5.122, 9.7], [-4.81, -0.845, 7.63], [-4.58, 3.543, 7.63], [-4.35, 7.93, 7.63], [-0.435, -0.446, 7.63], [-9.416, -5.631, 7.63], [-9.186, -1.244, 7.63], [-8.956, 3.144, 7.63], [-5.041, -5.232, 7.63], [-10.997, 1.022, 7.0], [-7.082, -7.354, 7.0], [-6.852, -2.967, 7.0], [-6.622, 1.421, 7.0], [-6.391, 5.808, 7.0], [-2.477, -2.568, 7.0], [-2.246, 1.82, 7.0], [-2.016, 6.207, 7.0]]}, "structure_after_dft": {"cell_A": [[-3.684, 12.763, 0.0], [-9.211, -9.572, 0.0], [0.0, 0.0, 31.294]], "symbols": ["Pt", "Se", "Se", "Pt", "Se", "Se", "Pt", "Se", "Se", "Pt", "Se", "Se", "Pt", "Se", "Se", "Pt", "Se", "Se", "Pt", "Se", "Se", "Pt", "Se", "Se", "Pt", "Se", "Se", "Pt", "Se", "Se", "Pt", "Se", "Se", "Pt", "Se", "Se", "Pt", "Se", "Se", "Sn", "Sn", "Sn", "Sn", "Sn", "Sn", "Sn", "Sn", "Sn", "Sn", "Sn", "Sn", "Sn", "Sn", "Sn", "Sn", "Sn", "Sn", "Sn", "Sn", "Sn", "Sn", "Sn", "Sn", "Sn", "Sn", "Sn", "Sn", "Sn", "Sn", "Sn", "Sn", "Sn", "Sn", "Sn", "Sn", "Sn", "Sn", "Sn", "Sn", "Sn", "Sn", "Sn", "Sn", "Sn", "Sn", "Sn", "Sn", "Sn", "Sn", "Sn", "Sn", "Sn", "Sn", "Sn", "Sn", "Sn", "Sn", "Sn", "Sn", "Sn", "Sn", "Sn", "Sn", "Sn", "Sn", "Sn", "Sn", "Sn", "Sn", "Sn", "Sn", "Sn", "Sn", "Sn", "Sn", "Sn", "Sn", "Sn", "Sn"], "positions_A": [[-13.137, -2.39, 22.838], [-13.124, -0.274, 24.193], [-11.294, -1.324, 21.502], [-14.972, 0.777, 22.866], [-14.99, 2.901, 24.204], [-13.136, 1.859, 21.522], [-16.846, 3.97, 22.876], [-16.842, 6.112, 24.177], [-15.0, 5.012, 21.531], [-11.29, 0.793, 22.844], [-11.285, 2.91, 24.188], [-9.444, 1.855, 21.505], [-13.15, 3.967, 22.872], [-13.184, 6.085, 24.217], [-11.316, 5.033, 21.527], [-14.996, 7.146, 22.843], [-14.984, 9.285, 24.168], [-13.118, 8.209, 21.559], [-9.458, 3.976, 22.846], [-9.464, 6.082, 24.214], [-7.631, 5.045, 21.49], [-11.308, 7.138, 22.899], [-11.278, 9.266, 24.236], [-9.458, 8.226, 21.578], [-13.134, 10.361, 22.878], [-13.158, 12.493, 24.196], [-11.305, 11.427, 21.556], [-5.779, 3.973, 22.819], [-5.761, 6.098, 24.16], [-3.923, 5.027, 21.488], [-7.614, 7.167, 22.878], [-7.573, 9.282, 24.237], [-5.778, 8.244, 21.514], [-9.451, 10.347, 22.91], [-9.48, 12.489, 24.218], [-7.635, 11.418, 21.564], [-11.311, 13.556, 22.866], [-11.29, 15.692, 24.172], [-9.471, 14.594, 21.52], [-9.109, -5.244, 18.724], [-8.756, -0.831, 18.856], [-8.58, 3.565, 18.8], [-4.631, -4.765, 18.857], [-4.378, -0.485, 18.804], [-4.273, 3.936, 18.72], [-3.908, 8.417, 18.946], [-0.015, -0.088, 18.803], [-5.907, 6.336, 18.11], [-5.701, 10.641, 18.087], [-1.866, 2.212, 18.264], [-10.786, -2.872, 18.105], [-10.556, 1.454, 18.118], [-10.306, 5.915, 18.166], [-6.394, -2.498, 18.096], [-6.248, 1.802, 18.253], [-7.938, -4.1, 16.088], [-7.708, 0.287, 16.088], [-7.478, 4.675, 16.088], [-3.563, -3.701, 16.088], [-3.333, 0.686, 16.088], [-3.102, 5.074, 16.088], [-2.872, 9.461, 16.088], [-8.168, -8.487, 16.088], [-4.914, 7.339, 15.398], [-0.999, -1.037, 15.398], [-9.98, -6.222, 15.398], [-9.749, -1.834, 15.398], [-9.519, 2.553, 15.398], [-5.604, -5.823, 15.398], [-5.374, -1.436, 15.398], [-5.144, 2.952, 15.398], [-6.896, -3.015, 13.288], [-6.665, 1.372, 13.288], [-6.435, 5.76, 13.288], [-2.52, -2.616, 13.288], [-2.29, 1.771, 13.288], [-2.06, 6.159, 13.288], [-11.041, 0.974, 13.288], [-7.126, -7.402, 13.288], [-3.871, 8.424, 12.599], [-9.167, -9.524, 12.599], [-8.937, -5.137, 12.599], [-8.707, -0.749, 12.599], [-8.476, 3.638, 12.599], [-4.562, -4.738, 12.599], [-4.332, -0.351, 12.599], [-4.101, 4.037, 12.599], [-5.853, -1.93, 10.466], [-5.623, 2.458, 10.466], [-5.392, 6.845, 10.466], [-1.478, -1.531, 10.466], [-1.248, 2.856, 10.466], [-10.228, -2.329, 10.466], [-9.998, 2.059, 10.466], [-6.083, -6.317, 10.466], [-2.828, 9.509, 9.753], [-8.125, -8.439, 9.753], [-7.894, -4.052, 9.753], [-7.664, 0.336, 9.753], [-7.434, 4.723, 9.753], [-3.519, -3.653, 9.753], [-3.289, 0.734, 9.753], [-3.059, 5.122, 9.753], [-4.81, -0.845, 7.707], [-4.58, 3.543, 7.707], [-4.35, 7.93, 7.707], [-0.435, -0.446, 7.707], [-9.416, -5.631, 7.707], [-9.186, -1.244, 7.707], [-8.956, 3.144, 7.707], [-5.041, -5.232, 7.707], [-10.997, 1.022, 7.106], [-7.082, -7.354, 7.106], [-6.852, -2.967, 7.106], [-6.622, 1.421, 7.106], [-6.391, 5.808, 7.106], [-2.477, -2.568, 7.106], [-2.246, 1.82, 7.106], [-2.016, 6.207, 7.106]]}}], "notes_on_the_results": {"known_limit": "For monolayer PtSe₂ on Sn(101), the barriers depend on where in the sheet its HSE06 edges are lined up. If r²SCAN+rVV10's potential is read at the face that is away from the contact, in place of the innermost atoms, the electron barrier is about 0.11 eV lower, and the hole barrier as much higher, which is 7% of the sheet's gap. Which reading is the better is untested here, so that is an uncertainty, and not a correction. Both come from the same runs of our DFT code, and differ because the contact doesn't shift the potential evenly through the sheet."}, "run_times": ["starting structure from the learned potential PET-MAD, 2 runs (103 to 119 atoms): 50 s each on 16 vCPUs (AMD EPYC).", "r²SCAN+rVV10 relaxation in our DFT code, 2 runs (103 to 119 atoms): 558 to 1,058 s each on 60 vCPUs (AMD EPYC).", "r²SCAN+rVV10 single point in our DFT code, 2 runs (103 to 119 atoms): 314 s each on 60 vCPUs (AMD EPYC, Intel Xeon).", "r²SCAN+rVV10 single points on the whole and its two parts in our DFT code, 2 runs (103 to 119 atoms): 224 to 374 s each on 60 vCPUs (AMD EPYC)."]}